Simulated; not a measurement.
{"formula": "CsCuZrS3", "space_group": "Cmcm", "property": "cell", "units": {"volume": "Å³ per atom", "a": "Å", "b": "Å", "c": "Å"}, "notes": ["A calculated cell leaves out zero-point and thermal expansion, unless its method names them.", "The starting structure is a calculated one from the Alexandria database, with 12 atoms in the primitive cell.", "A method without structure_from relaxed the crystal itself. Its time sums all of its runs on this crystal, with any search of magnetic orders. A method with structure_from starts from that ground state, whose runs its time leaves out, and so does one with relaxed_again_from, which then relaxes the crystal by its own method. Runs on elements and free atoms, which many crystals share, are mostly left out too. Machines differ, so like runs' times can differ severalfold. K-points are counted before symmetry."], "calculated": {"the local density approximation": [{"method": "LDA", "program": "our DFT code", "values": {"volume": 22.19, "a": 3.693, "b": 14.975, "c": 9.63}, "vCPU_hours": 0.12, "longest_run": "Our DFT code, LDA relaxation (12 atoms, 81 k-points, 5 steps): 16 s on 4 vCPUs (Intel Xeon)"}], "GGAs": [{"method": "BLYP", "program": "our DFT code", "values": {"volume": 26.18, "a": 3.89, "b": 16.023, "c": 10.082}, "vCPU_hours": 0.14, "longest_run": "Our DFT code, BLYP single point (12 atoms, 48 k-points, spin-polarised): 21 s on 4 vCPUs (Intel Xeon)"}, {"method": "PBE", "program": "VASP 6.6.1", "values": {"volume": 24.48, "a": 3.804, "b": 15.655, "c": 9.866}}, {"method": "PBE", "program": "our DFT code", "values": {"volume": 24.47, "a": 3.802, "b": 15.65, "c": 9.869}, "vCPU_hours": 0.099, "longest_run": "Our DFT code, PBE single point (12 atoms, 48 k-points, spin-polarised): 21 s on 4 vCPUs (Intel Xeon)"}, {"method": "PBEsol", "program": "our DFT code", "values": {"volume": 23.03, "a": 3.732, "b": 15.244, "c": 9.716}, "vCPU_hours": 0.13, "longest_run": "Our DFT code, PBEsol relaxation (12 atoms, 81 k-points, 6 steps): 21 s on 4 vCPUs (Intel Xeon)"}, {"method": "PBEsol", "program": "VASP 6.6.1", "values": {"volume": 23.06, "a": 3.736, "b": 15.243, "c": 9.718}}, {"method": "revPBE", "program": "our DFT code", "values": {"volume": 25.43, "a": 3.841, "b": 15.964, "c": 9.952}, "vCPU_hours": 0.14, "longest_run": "Our DFT code, revPBE single point (12 atoms, 48 k-points, spin-polarised): 20 s on 4 vCPUs (Intel Xeon)"}, {"method": "RPBE", "program": "our DFT code", "values": {"volume": 25.76, "a": 3.856, "b": 16.065, "c": 9.98}, "vCPU_hours": 0.16, "longest_run": "Our DFT code, RPBE single point (12 atoms, 48 k-points, spin-polarised): 20 s on 4 vCPUs (Intel Xeon)"}], "GGAs with dispersion forces": [{"method": "BEEF-vdW", "program": "VASP 6.6.1", "values": {"volume": 24.8, "a": 3.824, "b": 15.702, "c": 9.915}}, {"method": "optB86b-vdW", "program": "VASP 6.6.1", "values": {"volume": 23.46, "a": 3.763, "b": 15.276, "c": 9.796}}, {"method": "optB88-vdW", "program": "VASP 6.6.1", "values": {"volume": 23.89, "a": 3.79, "b": 15.344, "c": 9.862}}, {"method": "PBE+D3", "program": "our DFT code", "values": {"volume": 23.24, "a": 3.741, "b": 15.292, "c": 9.75}, "vCPU_hours": 0.15, "longest_run": "Our DFT code, PBE+D3 single point with band energies (12 atoms, 80 k-points, bands at 118 k-points): 19 s on 16 vCPUs (Intel Xeon)"}, {"method": "rev-vdW-DF2", "program": "VASP 6.6.1", "values": {"volume": 23.54, "a": 3.768, "b": 15.291, "c": 9.807}}, {"method": "revPBE+D3", "program": "our DFT code", "values": {"volume": 23.08, "a": 3.719, "b": 15.342, "c": 9.708}, "vCPU_hours": 0.11, "longest_run": "Our DFT code, revPBE+D3 relaxation (12 atoms, 81 k-points, 6 steps): 21 s on 4 vCPUs (Intel Xeon)"}, {"method": "rVV10", "program": "VASP 6.6.1", "values": {"volume": 24.18, "a": 3.814, "b": 15.343, "c": 9.917}}, {"method": "vdW-DF-cx", "program": "VASP 6.6.1", "values": {"volume": 23.13, "a": 3.744, "b": 15.211, "c": 9.747}}, {"method": "vdW-DF2", "program": "VASP 6.6.1", "values": {"volume": 25.98, "a": 3.905, "b": 15.748, "c": 10.14}}, {"method": "vdW-DF3-opt2", "program": "VASP 6.6.1", "values": {"volume": 23.37, "a": 3.76, "b": 15.238, "c": 9.789}}], "meta-GGAs": [{"method": "LAK", "program": "VASP 6.6.1", "values": {"volume": 24.86, "a": 3.839, "b": 15.58, "c": 9.976}}, {"method": "MS2", "program": "VASP 6.6.1", "values": {"volume": 23.92, "a": 3.771, "b": 15.547, "c": 9.791}}, {"method": "revTPSS", "program": "VASP 6.6.1", "values": {"volume": 23.77, "a": 3.761, "b": 15.536, "c": 9.765}}, {"method": "r²SCAN", "program": "our DFT code", "values": {"volume": 24.13, "a": 3.786, "b": 15.514, "c": 9.86}, "vCPU_hours": 0.2, "longest_run": "Our DFT code, r²SCAN single point (12 atoms, 160 k-points): 21 s on 4 vCPUs (Intel Xeon 6975P-C)"}, {"method": "r²SCAN", "program": "VASP 6.6.1", "values": {"volume": 24.13, "a": 3.787, "b": 15.514, "c": 9.856}}, {"method": "r²SCAN", "program": "ABINIT 10.8.3", "values": {"volume": 24.23, "a": 3.792, "b": 15.552, "c": 9.861}}, {"method": "r²SCAN+D3", "program": "our DFT code", "values": {"volume": 23.56, "a": 3.762, "b": 15.322, "c": 9.809}, "vCPU_hours": 0.2, "longest_run": "Our DFT code, r²SCAN+D3 relaxation (12 atoms, 81 k-points, 6 steps): 24 s on 16 vCPUs (Intel Xeon)"}, {"method": "r²SCAN+D4", "program": "our DFT code", "values": {"volume": 23.81, "a": 3.773, "b": 15.409, "c": 9.83}, "vCPU_hours": 0.19, "longest_run": "Our DFT code, r²SCAN+D4 single point (12 atoms, 144 k-points): 21 s on 4 vCPUs (Intel Xeon)"}, {"method": "r²SCAN+rVV10", "program": "our DFT code", "values": {"volume": 23.58, "a": 3.765, "b": 15.307, "c": 9.818}, "vCPU_hours": 0.13, "longest_run": "Our DFT code, r²SCAN+rVV10 single point with band energies (12 atoms, 80 k-points, bands at 118 k-points): 31 s on 4 vCPUs (Intel Xeon 6975P-C)"}, {"method": "r²SCAN-L", "program": "VASP 6.6.1", "values": {"volume": 24.01, "a": 3.787, "b": 15.449, "c": 9.849}}, {"method": "SCAN", "program": "VASP 6.6.1", "values": {"volume": 23.97, "a": 3.78, "b": 15.486, "c": 9.831}}], "hybrid functionals": [{"method": "B3LYP", "program": "our DFT code", "values": {"volume": 25.55, "a": 3.863, "b": 15.847, "c": 10.014}, "vCPU_hours": 2.6, "longest_run": "Our DFT code, B3LYP single point (12 atoms, 48 k-points, spin-polarised): 2.1 min on 16 vCPUs (AMD EPYC)"}, {"method": "HSE06", "program": "our DFT code", "values": {"volume": 24.19, "a": 3.792, "b": 15.547, "c": 9.845}, "vCPU_hours": 2.6, "longest_run": "Our DFT code, HSE06 single point (12 atoms, 48 k-points, spin-polarised): 3.7 min on 16 vCPUs (Intel Xeon)"}, {"method": "HSE06+D3", "program": "our DFT code", "values": {"volume": 22.59, "a": 3.717, "b": 15.033, "c": 9.703}, "vCPU_hours": 2.7, "longest_run": "Our DFT code, HSE06+D3 single point (12 atoms, 48 k-points, spin-polarised): 3.5 min on 16 vCPUs (Intel Xeon)"}, {"method": "HSEsol", "program": "our DFT code", "values": {"volume": 23.21, "a": 3.746, "b": 15.264, "c": 9.738}, "vCPU_hours": 6.5, "longest_run": "Our DFT code, HSEsol relaxation (12 atoms, 48 k-points, 5 steps): 12 min on 16 vCPUs (Intel Xeon)"}, {"method": "PBE0", "program": "our DFT code", "values": {"volume": 24.15, "a": 3.791, "b": 15.536, "c": 9.841}, "vCPU_hours": 2.9, "longest_run": "Our DFT code, PBE0 relaxation (12 atoms, 48 k-points, 4 steps): 2.4 min on 16 vCPUs (Intel Xeon)"}, {"method": "r²SCAN0", "program": "our DFT code", "values": {"volume": 23.99, "a": 3.783, "b": 15.459, "c": 9.846}, "vCPU_hours": 2.7, "longest_run": "Our DFT code, r²SCAN0 single point (12 atoms, 48 k-points, spin-polarised): 3.2 min on 16 vCPUs (Intel Xeon)"}, {"method": "r²SCANh", "program": "our DFT code", "values": {"volume": 24.07, "a": 3.786, "b": 15.492, "c": 9.85}, "vCPU_hours": 3.0, "longest_run": "Our DFT code, r²SCANh single point (12 atoms, 48 k-points, spin-polarised): 4.4 min on 16 vCPUs (Intel Xeon)"}]}, "without_a_value": [{"methods": ["AM05 in VASP"], "why": "It gave no result. The electrons did not reach self-consistency."}, {"methods": ["OFR2 in VASP"], "why": "Our set-up doesn't run it."}]}